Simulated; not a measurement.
{"formula": "NbV2", "space_group": "P6_3/mmc", "property": "plasma frequency and Fermi velocity", "method": {"name": "r²SCAN", "program": "The DFT code and BoltzTraP2 26.3.1", "known_error": "In our tests on 28 metals, its plasma frequencies missed the measured ones by 13% in the median and were mostly too high, most of all in the magnets Fe and FeSn, at 1.7 and 2.6 times the measured."}, "notes": ["BoltzTraP2 interpolated the bands from 630 irreducible k-points. The sums over the Fermi surface are at 300 K, without spin–orbit coupling. The plasma frequency is Drude's, unscreened. All electrons are taken to have one mean free path λ, which isn't calculated. Correlations that make electrons heavier are left out."], "structure": {"cell": {"a": 5.092, "c": 8.056}, "sites": [["Nb", "4f", "1/3", "2/3", 0.0615], ["V", "2a", 0, 0, 0], ["V", "6h", 0.8308, 0.6616, 0.25]], "relaxed_in": "r²SCAN", "starting_structure": "a calculated one from the Open Quantum Materials Database"}, "values": {"plasma_frequency_eV": 2.42, "rms_fermi_velocity_1e5_m_per_s": 1.98, "resistivity_times_mean_free_path_1e-16_ohm_m2": 18.8, "lowest_plasma_frequency_eV": 2.41, "highest_plasma_frequency_eV": 2.44, "resistivity_times_mean_free_path_along_best_axis_1e-16_ohm_m2": 18.4, "resistivity_times_mean_free_path_along_worst_axis_1e-16_ohm_m2": 19.0}, "ground_state": {"method": "r²SCAN", "program": "dft", "energy_above_hull_meV_per_atom": 0, "magnetic_order": "none"}, "notes_on_the_results": {"notes": ["The plasma frequency is 2.41 eV in the ab plane and 2.44 along c, with a root mean square of 2.42. On their own k-mesh, these sums have 0.87 states per eV and atom at the Fermi level.", "The resistivity times λ is 19.0 × 10⁻¹⁶ Ω m² in the ab plane and 18.4 along c, with a harmonic mean of 18.8."]}, "run_times": {"this_property": ["r²SCAN single point with band energies (12 atoms, 320 k-points, bands at 48 k-points): 18 s on 4 vCPUs (AMD EPYC).", "r²SCAN single point with band energies, 6 runs (12 atoms, 320 k-points): from 10 s (bands at 105 k-points) to 23 s (bands at 630 k-points) on 16 vCPUs (AMD EPYC), summing to 96 s.", "BoltzTraP2, band interpolation and Boltzmann transport, 4 runs (12 atoms, 10 bands): from 5 s (48 irreducible k-points) to 9 s (630 irreducible k-points) on 4 vCPUs (AMD EPYC), summing to 25 s.", "Together these used 28 vCPU-minutes."]}}